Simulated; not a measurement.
{"formula": "SrGa2S4", "space_group": "Fddd", "property": "the electronic and static permittivities, Born charges and optical vibrations at Γ", "method": {"name": "the dielectric response, starting from the crystal as relaxed in HSE06", "program": "our DFT code", "run_in": "HSE06", "by_quantity": ["birefringence: HSE06, of the electrons alone, at long wavelengths; in size", "refractive index: HSE06, of the electrons alone, at long wavelengths"], "in_general": "Perturbation theory gives the electronic permittivity and, except in most magnets, the Born charges. Where it can't take the ground state's functional, another stands in. Harmonic vibrations give the ions' part. Against measurements, r²SCAN's electronic permittivity was typically 5% off (HSE06's 2%), at worst 31% high or 66% low, and the top frequency 3%. Across 120 crystals, r²SCAN's static permittivity was typically 4% off below 20, and 21% above. Our DFT code gives the electrons' response and force constants. A repeat uses VASP. Our own scripts take slopes where runs give only forces or Berry phases, impose symmetry and sum rules, find the modes, and apply Gonze and Lee's formulas.", "caveats": ["Our DFT code calculated the response to a field and the vibrations at Γ by perturbation theory in HSE06, for the relaxed crystal. The force constants come from a coarser k-mesh than usual, and are corrected by the change that r²SCAN shows between the two. The field's k-mesh was a little too coarse. So the response is corrected by two thirds of the change that r²SCAN shows from that mesh to a converged one, since HSE06's electronic permittivity changed by about that share in our tests.", "Those differ slightly, which adds to the error of any difference between the runs, and can by itself fail a check."]}, "values": {"electronic_permittivity": 4.66, "static_permittivity": 8.7, "refractive_index": 2.159, "birefringence": 0.207, "lowest_optical_vibration_at_Γ_in_cm⁻¹": 54, "highest_vibration_at_Γ_without_the_longitudinal_shift_in_cm⁻¹": 411, "highest_vibration_at_Γ_with_the_longitudinal_shift_in_cm⁻¹": 411}, "structure": {"origin_choice": 2, "cell": {"a": 12.261, "b": 20.629, "c": 21.141}, "sites": [["Sr", "8a", 0.125, 0.125, 0.125], ["Sr", "8b", 0.125, 0.125, 0.625], ["Sr", "16g", 0.125, 0.125, 0.3734], ["Ga", "32h", 0.0861, 0.3034, 0.2498], ["Ga", "32h", 0.1233, 0.2631, 0.7505], ["S", "32h", 0.0011, 0, 0.9187], ["S", "32h", 0.0012, 0.2503, 0.669], ["S", "32h", 0.0064, 0.3455, 0.4991], ["S", "32h", 0.0155, 0.0769, 0.751]], "relaxed_in": "HSE06", "starting_structure": "a calculated one from the Materials Project"}, "notes_on_the_results": {"notes": ["Our DFT code calculated the response to a field and the vibrations at Γ by perturbation theory in HSE06, for the relaxed crystal. The force constants come from a coarser k-mesh than usual, and are corrected by the change that r²SCAN shows between the two. The field's k-mesh was a little too coarse. So the response is corrected by two thirds of the change that r²SCAN shows from that mesh to a converged one, since HSE06's electronic permittivity changed by about that share in our tests. Uncorrected, its mean is 4.59.", "Electronic permittivity ε∞, with the ions held: 5.08 along a, 4.72 along b and 4.19 along c, with a mean of 4.66. Well below the gap and above the vibrations, the mean gives a refractive index of 2.159, and the birefringence is 0.207.", "Born charges in e, as means over directions, with their range over an element's sites: Sr +2.56 to +2.57, Ga +2.53 to +2.60, S −1.97 to −1.88.", "Static permittivity, with the ions free and the cell held: 9.18 along a, 9.22 along b and 7.82 along c, with a mean of 8.74. Of the 4.08 that the ions add to the mean, 0.51 comes from the vibration at 209 cm⁻¹ (kinetic energy 77% S and 17% Ga), 0.44 from that at 187 cm⁻¹ (84% S) and 0.36 from that at 107 cm⁻¹ (57% Sr, 28% Ga and 15% S). The lowest vibration that adds 0.1 or more is at 89 cm⁻¹ (40% Sr, 30% S and 30% Ga), and adds 0.17. The polar vibrations' mean frequency, weighted by what each adds and taken over inverse squares, is 154 cm⁻¹.", "Optical vibrations at Γ, without the longitudinal shift, run from 54 to 411 cm⁻¹, and number 165. The lowest one's kinetic energy is 58% Ga and 40% S, and the highest one's 70% S and 30% Ga. With the field that a long polar wave brings, the highest frequency in any direction is 411 cm⁻¹."]}, "run_times": {"this_calculation": ["Our DFT code, HSE06 DFPT Γ-point phonons with their ground state (56 atoms, 4 k-points): 27 min on 32 vCPUs (AMD EPYC).", "Our DFT code, r²SCAN DFPT Γ-point phonons with their ground state, 2 runs (56 atoms): 2.0 min (2×2×2 k-mesh) and 2.8 min (4 k-points) on 16 vCPUs.", "Our DFT code, HSE06 single point (56 atoms, 3 k-points): 36 s on 16 vCPUs (AMD EPYC).", "Our DFT code, HSE06 DFPT permittivity and Born charges with their ground state (56 atoms, 3 k-points): 12 min on 32 vCPUs (AMD EPYC).", "Our DFT code, r²SCAN DFPT permittivity and Born charges with their ground state (56 atoms, 3 k-points): 4.0 min on 16 vCPUs (AMD EPYC).", "Our DFT code, r²SCAN DFPT permittivity and Born charges with their ground state (56 atoms, 2×2×2 k-mesh, 2×2×2 k-mesh for the density and further k-points of its own for the field's response): 99 s on 16 vCPUs (Intel Xeon).", "Together these used 24 vCPU-hours."]}}